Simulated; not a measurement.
{"formula": "CeCu2Al5", "space_group": "Immm", "property": "optical response and colour of a metal", "method": {"name": "r²SCAN", "program": "dft", "known_error": "In our tests on 21 metals, its reflectance near 633 nm missed the measured one by 4 percentage points in the median, but by 19 to 28 in copper, TiN and AuAl₂, and in an earlier test by 38 in VN."}, "notes": ["The spectrum is that of independent particles, without local fields or spin–orbit coupling. The free electrons' damping isn't calculated, but taken as 0.1 eV. The transitions between bands are smeared by 0.1 eV, and their lifetimes, which would smooth peaks and dips, are left out.", "A reflectance is a flat surface's at normal incidence, and the colour is that of its mirror reflection in daylight. They and ε are means over polarisations. The film is free-standing and has that mean ε, and the sunlight is AM1.5G. The sphere is far smaller than the wavelength, and a value for a range is a mean over photon energy.", "r²SCAN puts the filled d bands of Cu too high, so any transitions from them begin too low, in a true metal by some tenths of an eV. These are the figures of the magnetic order that is given, and can change much with that order. The plasma energy and colour can be far off if the moments are false. Correlation, which makes the electrons of a narrow f band heavier, is left out, so the real plasma energies are probably lower. r²SCAN misplaces the f levels of Ce, so the transitions from or to them are unreliable.", "The lowest plasmon is taken as the first energy at which ε₁ rises through zero with an ε₂ under 2, or under 5 if that zero is sharp. The strongest peak of energy loss can lie far higher. Over 8 eV ε₁ often grazes zero, so the plasmon can be many eV wide, and another zero could have counted. Its energy hasn't been tested against measurement.", "The remaining notes are on the crystal's structure and ground state.", "r²SCAN leaves the 4f electron of trivalent Ce at the Fermi level, which can make an insulator a metal. A partly filled 4f shell has several states in r²SCAN, and a calculation can end in one that is up to 0.1 eV per atom above the lowest.", "r²SCAN can give a metal moments that are too large, or that the real one lacks, and can choose the wrong order."], "caution": "The crystal's structure or ground state is in some doubt; see the notes after the results.", "values": {"unscreened_plasma_energy_of_free_electrons_eV": 3.83, "least_unscreened_plasma_energy_over_polarisations_eV": 3.42, "polarisation_of_plasmon_and_onset": "along a", "lowest_plasmon_eV": 14.5, "interband_onset_eV": null, "reflectance_percent": {"450 nm": 61, "550 nm": 63, "633 nm": 60, "650 nm": 60}, "permittivity_at_633_nm": {"ε1": 2.9, "ε2": 33}, "interband_ε2": {"0.5 eV": 59, "0.75 eV": 49, "1 eV": 39, "1.25 eV": 33, "1.5 eV": 30, "2 eV": 33, "3 eV": 21, "5 eV": 6.9}, "colour_CIELAB": {"L*": 83, "a*": -1, "b*": 0, "C*": 1}, "sunlight_absorbed_by_an_opaque_piece_percent": 38, "daylight_through_a_10_nm_film_percent": 13, "width_of_hyperbolic_range_eV": 0.0, "absorption_of_a_small_sphere_in_water_um2_per_um3": {"400 to 700 nm": 9.9, "700 to 1350 nm": 4.1}, "mean_interband_ε2_from_800_to_2500_nm": 41}, "structure": {"cell": {"a": 4.012, "b": 7.096, "c": 9.683}, "sites": [["Ce", "2a", 0, 0, 0], ["Cu", "4j", 0.5, 0, 0.2557], ["Al", "2d", 0.5, 0, 0.5], ["Al", "8l", 0, 0.1886, 0.3482]], "relaxed_in": "r²SCAN", "starting_structure": "a calculated one from the Alexandria database"}, "ground_state": {"method": "r²SCAN", "program": "dft", "energy_above_hull_meV_per_atom": 0, "magnetic_order": "ferromagnetic", "kind_of_order_is_decided_in_this_method": false}, "notes_on_the_results": {"notes": ["The DFT code chose how many empty bands to sum for the spectrum, and its ε₁ includes the higher ones' part at each photon energy. The spectrum's run starts from the saved density of an earlier SCF, which was checked to have the ground state's energy and moments. That SCF may have taken several tries, with other starts or solvers. Those count in the run's time, but not in its input, iterations or warnings.", "The free electrons' plasma energy is 3.83 eV (4.2 along a, 3.4 along b and 3.8 along c). The plasmon is given for light polarised along a, where the crystal conducts best. That polarisation's ε₁ first rises through zero at 1.20 eV, but with an ε₂ of 30 that is too damped to count as a plasmon. The lowest zero that is sharp, or has little loss, is the plasmon at 14.50 eV.", "For light polarised along a, the ε₂ of the transitions between bands is already over 1 at 0.3 eV, the lowest energy that is looked at, so no onset is given. A clear window, in which it stays under 1 just above the plasmon, is looked for only where the plasmon lies under 5 eV.", "At 633 nm, by axis, ε is 5.7 + 31i along a, 3.6 + 32i along b and −0.76 + 36i along c. Depending on the polarisation, it reflects 58% along a, 59% along b and 63% along c, a contrast of 5 points.", "The absorption of a small sphere of it in water has no strong, clear peak between 0.5 and 5 eV, but rises to 66 μm² per μm³ by 5 eV. The sphere's plasmon needs ε₁ near −3.5 and a small ε₂.", "From 0.51 eV to 1.20 eV, ε₁ is negative for one polarisation and positive for another, and that is the widest of several such stretches. But to count as hyperbolic it has to be larger in size than ε₂ in both, and no such range is 0.05 eV wide. Within that stretch it comes nearest at 0.96 eV, where ε is −7.2 + 36i along a, 7.2 + 42i along b and 2.2 + 46i along c.", "The remaining notes are on the crystal's structure and ground state.", "The magnetic order is undecided, since the lowest states are too close to rank with confidence.", "The magnetic order is in doubt, since the runs that ranked the orders may have filled the orbitals differently."]}, "run_times": {"this_property": ["r²SCAN single point with independent-particle optics (8 atoms, 640 k-points, k·p interpolation between the k-points, spin-polarised): 44 min on 16 vCPUs (Intel Xeon)."]}}